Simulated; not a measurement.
{"formula": "OsP2", "space_group": "Pnnm", "property": "relaxed structure and ground state", "method": {"name": "r²SCAN0", "program": "dft", "in_general": "The crystal is relaxed with density functional theory in a plane-wave PAW code, using r²SCAN0, a hybrid of r²SCAN with a quarter of exact exchange, with spin. DFT starts from a learned potential's guess (PET-MAD or PET-OMat) where that lies near the starting structure, and from the starting structure too where the guess goes far. A few collinear magnetic orders are tried wherever a moment survives, and the relaxation keeps the starting symmetry unless such an order lowers it. All this is at 0 K, for perfectly ordered crystals, without zero-point energy, spin–orbit coupling, a Hubbard U or long-range dispersion forces. Here r²SCAN relaxes each crystal first and searches its magnetic orders. r²SCAN0 then relaxes it again on a coarser k-mesh, and its energy is corrected to the usual mesh by the change that r²SCAN shows between the two. In HSE06, where we tested it, that leaves an error of about 2 meV per atom in an insulator, and up to 20 in a metal. Where both functionals give a crystal no moments and a gap of over 0.15 eV, and r²SCAN shows that the coarser mesh displaces its structure, that is corrected in the same way."}, "values": {"volume_Å3_per_atom": 14.46, "density_g_per_cm3": 9.65, "formation_energy_eV_per_atom": -0.755, "band_gap_eV": 2.21, "least_direct_gap_eV": 2.7, "magnetic_order": "none"}, "structure": {"cell": {"a": 5.072, "b": 5.878, "c": 2.91}, "sites": [["Os", "2a", 0, 0, 0], ["P", "4g", 0.1631, 0.3734, 0]], "relaxed_in": "r²SCAN0", "starting_structure": "a measured one from the Crystallography Open Database", "before_relaxation": {"space_group": "Pnnm", "cell": {"a": 5.101, "b": 5.902, "c": 2.918}, "sites": [["Os", "2a", 0, 0, 0], ["P", "4g", 0.1634, 0.3723, 0]]}}, "measured": ["Measured at an unlisted temperature: a = 5.101 Å, b = 5.902 Å and c = 2.918 Å (Acta Chemica Scandinavica A 31, 253, 1977; COD 9009916). The relaxed volume is 1.2% smaller. In the measured cell, the relaxed fractional coordinates put every atom within 0.01 Å of its measured place."], "notes_on_the_results": {"notes": ["Relaxed OsP₂: space group Pnnm, 6 atoms in the primitive cell, 14.46 Å³ per atom, 9.65 g/cm³", "Neighbours: Os has 6 P (2 at 2.35 and 4 at 2.36 Å) and 2 Os at 2.91 Å [OsP₆ octahedron, angles 76 to 104°]. P has 1 P at 2.23 Å and 3 Os (1 at 2.35 and 2 at 2.36 Å).", "Formation energy: −0.755 eV per atom, from hcp Os (space group P6_3/mmc) and black P (space group Cmce; measured enthalpies start from red P or else from white P, which lies higher).", "Magnetism: no moments. No lower state with moments came from a search in r²SCAN, or from a start with high spins in r²SCAN0.", "r²SCAN had relaxed the crystal to 14.78 Å³ per atom.", "Band gap (r²SCAN0): 2.21 eV, indirect, from a point near k = (0.47, 0.5, 0.13) to a point near k = (0, 0, 0.17). The least direct gap is 2.70 eV, at a point near k = (0, 0.2, 0.2). On this structure r²SCAN's gap is 0.93 eV, from a point near k = (0, 0.38, 0.18) to a point near k = (0, 0, 0.17), and its least direct gap is 1.26 eV. Here k is in the reciprocal axes of the conventional cell."]}, "run_times": {"this_calculation": ["The learned potential PET-MAD, first guess at the structure, which DFT may not use (6 atoms): 11 s on 4 vCPUs (AMD EPYC).", "r²SCAN single point, 4 runs (6 atoms): from 4 s (108 k-points) to 8 s (420 k-points) on 4 vCPUs (Intel Xeon), summing to 25 s.", "r²SCAN relaxation (6 atoms, 216 k-points, 6 steps): 11 s on 4 vCPUs (Intel Xeon).", "r²SCAN0 single point, 2 runs (6 atoms, 108 k-points): 9 s and 20 s (spin-polarised) on 16 vCPUs.", "r²SCAN0 single point (6 atoms, 108 k-points, spin-polarised): 41 s on 16 vCPUs (AMD EPYC).", "r²SCAN0 relaxation (6 atoms, 108 k-points, 6 steps): 31 s on 16 vCPUs (Intel Xeon).", "r²SCAN single point with band energies, 4 runs (6 atoms, 108 k-points): from 5 s (bands at 6 k-points) to 9 s (bands at 143 k-points) on 4 vCPUs (Intel Xeon), summing to 27 s.", "r²SCAN0 single point with band energies (6 atoms, 250 k-points, bands at 7 k-points): 28 s on 16 vCPUs (AMD EPYC).", "Together these used 39 vCPU-minutes."]}}